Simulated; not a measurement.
{"what": "the Si 2p XPS line, atom by atom", "series": ["the Si 2p line in this stack, by the atom's bonds and depth, with typical atoms of the commonest and the most unlike bondings", "the core lines of amorphous HfO₂ on amorphous SiO₂ and of stacks of the same bonding, by the share of Zr among Hf and Zr"], "stack": "amorphous Hf₀.₅Zr₀.₅O₂ on amorphous SiO₂", "model": "The clean cell has 225 atoms and is 11.0 × 11.0 Å in the plane. It repeats 12 Å of amorphous Hf₀.₅Zr₀.₅O₂ and 12 Å of amorphous SiO₂, with no vacuum. The periodic stack has 12 Å of amorphous Hf₀.₅Zr₀.₅O₂ and 12 Å of amorphous SiO₂, with two abrupt interfaces and no hydrogen. Both glasses were melted and quenched together, with walls to keep their cations from mixing, on the learned potential NEP89, and then annealed on the learned potential PET-MAD, while a restraint kept the layers from polarising along the normal. This one was chosen from 12 that r²SCAN relaxed, by their energies, gaps, built-in fields and odd coordinations. It was made with Hf, of which Zr then replaced half. r²SCAN aged it by keeping whichever of 483 local disturbances lowered it, and relaxed its atoms and its period at a fixed area. It is one model of many possible local structures.", "method": "XPS binding energies by ΔSCF in VASP 6.6.1, with plane waves to 420 eV and PAW potentials, in the screened hybrid HSE06, the meta-GGA r²SCAN and the GGA PBEsol, each self-consistent. A binding energy is the total energy with one core electron taken from one atom, less the ground state's, with the atoms held. The valence electrons relax about the hole. The hole is spherical and has no spin, and the other core electrons are frozen, so there are no multiplets, spin–orbit splittings, satellites or widths. The structures were relaxed beforehand in our DFT code's HSE06. The runs have the one k-point (¼, ¼, ¼). The electron leaves the cell, and the hole's periodic images are removed by this study's own solution of Komsa and Pasquarello's model, with the layers' calculated optical permittivities. That leaves a lone hole at its nearest interface, with the thick layer on each side going on for ever, and with any layer of under 8.5 Å between them as it is. No layer has free carriers. The PAW files are Hf_sv_GW, O, Si_GW and Zr_sv. VASP's warning from BRMIX comes once, as a charged cell's run starts from neutral atoms' densities, and is harmless there. Where mixing didn't settle, a run went on by direct minimisation, and any error from FEXCP is that first try's.", "known_errors": "Against measurements, this study's HSE06 values (r²SCAN's at metals) were off on average by 0.32 eV (28.4%) in 55 shifts of atoms at interfaces or defects (with the right sign in 50 of the 51 of 0.3 eV or more), 0.33 eV (12.1%) in 16 shifts between layers (with the right sign in 16 of the 16 of 0.3 eV or more) and 0.42 eV (42% of a typical shift of 1 eV) in 38 lines counted from another element's or from a metal's Fermi level. Our marks are 25% with nine right signs in ten for each of the first two groups, and 0.5 eV for the third. By those, the first misses. Without GeO₂'s values, whose miss led us to change Ge's PAW file, the first group was 0.29 eV (26.6%) off, and the first misses. 49 more measured values have no calculated one. A measured peak's assignment to a bonding is itself often inferred, and some were measured on another shell, as Ga's and Ge's 3d. Of the shifts in the first two groups, Si's 36 were 0.20 eV (10.8%) off. As a test of the frozen core, HSE06's shifts between gas molecules were set against all-electron ΔSCF in PySCF: Si 2p was, on average over 5 shifts, 0.26 eV (12%) too large. In r²SCAN, a cell of twice the area moved six shifts in three clean stacks by up to 0.04 eV (4% of a shift of 1 eV), and a 4 × 4 mesh of k-points by up to 0.01. A shift between two layers includes this model's interface dipole. Its error can only be judged from the band offsets, which have the functional's own error too.", "conventions": "A shift is positive where the binding energy is higher, and counts from a layer's mean line in the clean stack: Si 2p from that of the amorphous SiO₂. A mean line is that of the layer's regular inner atoms, with their mean initial state and the mean screening of up to three of them. A shift's initial-state part is that of the core's Kohn–Sham level in the ground state, and its final-state part is the rest, which comes from how the hole is screened. Each binding energy is calculated as a difference from the same line in a gas, and put on an absolute scale by the measured Si 2p at 107.3 eV in SiH₄ (as given in Ozaki, arXiv:1607.05544, 2016). A shift uses no measured value. The valence edge of amorphous Hf₀.₅Zr₀.₅O₂ is its bulk's, at the layer's middle in the clean stack, in each functional's own bands, and a crystal's includes spin–orbit coupling. Its distance from this cell's last filled level is our DFT code's, with r²SCAN's for PBEsol. A measurement from the Fermi level is higher by that level's height over the edge. An IAO charge is an atom's charge in our DFT code's intrinsic atomic orbitals, in HSE06, without the hole. Atoms keep their numbers in the clean stack. A depth counts from the plane that divides two layers, which an interface's own atoms can lie on either side of. Interface 1 is amorphous Hf₀.₅Zr₀.₅O₂ under amorphous SiO₂. Interface 2 is amorphous Hf₀.₅Zr₀.₅O₂ over amorphous SiO₂.", "mean_lines": [{"line": "Si 2p", "layer": "amorphous SiO₂", "inner_atoms": 16, "of_which_a_hole_counts_in_the_mean": 3, "shift_eV": "the zero", "Si 2p binding energy from the valence edge of amorphous Hf₀.₅Zr₀.₅O₂, eV": {"HSE06": 100.14, "r²SCAN": 100.86, "PBEsol": 100.94}, "standard_deviation_of_their_initial_state_shifts_in_PBEsol_eV": 0.19, "slope_of_the_layer's_initial_state_shifts_along_z_in_PBEsol_eV_per_nm": -0.12, "part of the line that is screening by the other layers, in the continuum model, eV": -0.11}], "atoms_with_a_hole": [{"atom": "Si152", "place": "5.2 Å into the amorphous SiO₂ from interface 1", "bonds_angstrom": {"O68": 1.621, "O200": 1.626, "O110": 1.627, "O174": 1.635}, "iao_charge": 1.84, "Si 2p shift, eV": {"HSE06": 0.17, "r²SCAN": 0.17, "PBEsol": 0.16}, "parts_of_PBEsol's_shift_eV": {"initial_state": 0.17, "final_state": -0.01}}, {"atom": "Si123", "place": "5.8 Å into the amorphous SiO₂ from interface 2", "bonds_angstrom": {"O66": 1.571, "O111": 1.616, "O93": 1.62, "O201": 1.621}, "iao_charge": 1.84, "Si 2p shift, eV": {"HSE06": -0.17, "r²SCAN": -0.17, "PBEsol": -0.18}, "parts_of_PBEsol's_shift_eV": {"initial_state": -0.19, "final_state": 0.01}}, {"atom": "Si147", "place": "5.3 Å into the amorphous SiO₂ from interface 2", "bonds_angstrom": {"O158": 1.58, "O156": 1.627, "O87": 1.631, "O166": 1.636}, "iao_charge": 1.85, "Si 2p shift, eV": {"HSE06": 0.0, "r²SCAN": 0.0, "PBEsol": 0.0}, "parts_of_PBEsol's_shift_eV": {"initial_state": 0.0, "final_state": 0.0}}, {"atom": "Si145", "place": "0.2 Å into the amorphous Hf₀.₅Zr₀.₅O₂ from interface 2", "bonds_angstrom": {"O74": 1.629, "O205": 1.637, "O178": 1.641, "O54": 1.651}, "iao_charge": 1.75, "Si 2p shift, eV": {"HSE06": -0.24, "r²SCAN": -0.29, "PBEsol": -0.31}, "parts_of_PBEsol's_shift_eV": {"initial_state": 0.15, "final_state": -0.46}}], "agreement_of_the_functionals_on_those_shifts": {"margin": 0.1, "all methods": {"on_each_atom's_sign": {"agree": 3, "disagree": 0, "too_close_to_tell": 1}, "on_each_pair's_order": {"agree": 5, "disagree": 0, "too_close_to_tell": 1}}, "r²SCAN against HSE06": {"on_each_atom's_sign": {"agree": 3, "disagree": 0, "too_close_to_tell": 1}, "on_each_pair's_order": {"agree": 5, "disagree": 0, "too_close_to_tell": 1}, "mean_difference": -0.0125, "mean_absolute_difference_as_percent_of_the_mean_size": 8.6, "mean_absolute_difference_in_changes_between_atoms_as_percent_of_their_mean_size": 10.7}, "PBEsol against HSE06": {"on_each_atom's_sign": {"agree": 3, "disagree": 0, "too_close_to_tell": 1}, "on_each_pair's_order": {"agree": 5, "disagree": 0, "too_close_to_tell": 1}, "mean_difference": -0.0225, "mean_absolute_difference_as_percent_of_the_mean_size": 15.5, "mean_absolute_difference_in_changes_between_atoms_as_percent_of_their_mean_size": 15.0}}, "PBEsol's initial-state shifts of all the Si atoms, with no hole": [{"layer": "amorphous SiO₂", "bonded_to": "four O", "atoms": 35, "mean_eV": -0.02, "range_eV": [-0.61, 0.49]}], "median minutes for one hole on 32 CPUs, with each functional starting from the last one's orbitals": {"PBEsol": 4.1, "r²SCAN": 4.1, "HSE06": 24.9}, "run_times": ["single points of the ground state in VASP, in PBEsol, then r²SCAN, then HSE06 (225 atoms): 3,422 s on 32 vCPUs (AMD EPYC).", "single points with a core hole in VASP, in PBEsol, then r²SCAN, then HSE06, 4 runs (225 atoms): 1,837 to 2,056 s each on 32 vCPUs (AMD EPYC, Intel Xeon)."]}